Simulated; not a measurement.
{"formula": "Sc4MgIr2Ga", "space_group": "R-3m", "property": "optical response and colour of a metal", "method": {"name": "r²SCAN", "program": "dft", "known_error": "In our tests on 21 metals, its reflectance near 633 nm missed the measured one by 4 percentage points in the median, but by 19 to 28 in copper, TiN and AuAl₂, and in an earlier test by 38 in VN."}, "notes": ["The spectrum is that of independent particles, without local fields or spin–orbit coupling. The free electrons' damping isn't calculated, but taken as 0.1 eV. The transitions between bands are smeared by 0.1 eV, and their lifetimes, which would smooth peaks and dips, are left out.", "A reflectance is a flat surface's at normal incidence, and the colour is that of its mirror reflection in daylight. They and ε are means over polarisations. The film is free-standing and has that mean ε, and the sunlight is AM1.5G. The sphere is far smaller than the wavelength, and a value for a range is a mean over photon energy. The dip is the lowest clear local minimum from 390 to 750 nm, and its place is only rough.", "The lowest plasmon is taken as the first energy at which ε₁ rises through zero with an ε₂ under 2, or under 5 if that zero is sharp. The strongest peak of energy loss can lie far higher. Over 8 eV ε₁ often grazes zero, so the plasmon can be many eV wide, and another zero could have counted. Its energy hasn't been tested against measurement."], "structure": {"cell": {"a": 4.661, "c": 22.98}, "sites": [["Sc", "6c", 0, 0, 0.1269], ["Sc", "6c", 0, 0, 0.3772], ["Mg", "3a", 0, 0, 0], ["Ir", "6c", 0, 0, 0.2526], ["Ga", "3b", 0, 0, 0.5]], "relaxed_in": "r²SCAN", "starting_structure": "a calculated one from the Alexandria database"}, "values": {"unscreened_plasma_energy_of_free_electrons_eV": 3.02, "least_unscreened_plasma_energy_over_polarisations_eV": 2.63, "polarisation_of_plasmon_and_onset": "across c", "lowest_plasmon_eV": 13.55, "interband_onset_eV": null, "reflectance_percent": {"450 nm": 39, "550 nm": 37, "633 nm": 43, "650 nm": 45}, "permittivity_at_633_nm": {"ε1": 1.0, "ε2": 12}, "dip_in_reflectance": {"wavelength_nm": 530, "reflectance_percent": 36}, "interband_ε2": {"0.5 eV": 52, "0.75 eV": 41, "1 eV": 28, "1.25 eV": 24, "1.5 eV": 20, "2 eV": 11, "3 eV": 12, "5 eV": 12}, "colour_CIELAB": {"L*": 68, "a*": 5, "b*": -1, "C*": 5}, "sunlight_absorbed_by_an_opaque_piece_percent": 50, "daylight_through_a_10_nm_film_percent": 39, "width_of_hyperbolic_range_eV": 0.0, "absorption_of_a_small_sphere_in_water_um2_per_um3": {"400 to 700 nm": 15, "700 to 1350 nm": 6.9}, "mean_interband_ε2_from_800_to_2500_nm": 32}, "ground_state": {"method": "r²SCAN", "program": "dft", "energy_above_hull_meV_per_atom": 49, "magnetic_order": "none"}, "notes_on_the_results": {"notes": ["The free electrons' plasma energy is 3.02 eV (3.2 across c and 2.6 along c). The plasmon is given for light polarised across c, where the crystal conducts best. That polarisation's ε₁ first rises through zero at 1.84 eV, but with an ε₂ of 13 that is too damped to count as a plasmon. The lowest zero that is sharp, or has little loss, is the plasmon at 13.55 eV.", "Up to 8 eV, the mean ε₂ of the transitions between bands has a local peak of 17 at 3.8 eV. For light polarised across c, the ε₂ of the transitions between bands is already over 1 at 0.3 eV, the lowest energy that is looked at, so no onset is given. A clear window, in which it stays under 1 just above the plasmon, is looked for only where the plasmon lies under 5 eV.", "At 633 nm, depending on the polarisation, it reflects 42% across c and 45% along c, a contrast of 3 points.", "Between 0.5 and 5 eV, a small sphere of it in water absorbs with its most prominent peak at 2.06 eV, where its cross-section for each volume is 16 μm² per μm³ and ε is 1.5 + 11i for the polarisation that absorbs most. By 5 eV that cross-section has risen further, to 45. The sphere's plasmon needs ε₁ near −3.5 and a small ε₂.", "From 0.93 eV to 1.42 eV, ε₁ is negative for one polarisation and positive for another, and that is the widest of several such stretches. But to count as hyperbolic it has to be larger in size than ε₂ in both, and no such range is 0.05 eV wide. Within that stretch it comes nearest at 1.27 eV, where ε is −2.0 + 24i across c and 2.2 + 26i along c."]}, "run_times": {"this_property": ["r²SCAN single point with independent-particle optics (8 atoms, 500 k-points, 124 bands, k·p interpolation between the k-points): 65 s on 4 vCPUs (AMD EPYC)."]}}